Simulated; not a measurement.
{"formula": "NiCuZn6", "space_group": "I4/mmm", "property": "relaxed structure and formation energy", "method": {"name": "r²SCAN", "program": "dft", "known_error": "On alloys and other crystals with few anions or none in our tests, it missed measured formation enthalpies by 0.05 eV per atom and volumes by 1.5% on average. Its competing phases and elements may have used any of our builds. Put on one zero, their energies agreed within 0.13 meV per atom in nine of ten, but about one magnetic run in fifty ended in another state."}, "notes": ["The hull is built from a list of measured and predicted phases of these elements, in the same method. Most of those were relaxed by a learned potential and then loosely by DFT, which in a few left the potential's cell as it was.", "In our tests the cohesive energies of 22 transition metals missed by 0.4 eV per atom on average, and a compound carries its elements' errors in proportion.", "The states at the Fermi level are averaged over about 0.1 eV.", "A label such as Zn1 counts that element's sites, in the structure's order.", "The formation energy is relative to ferromagnetic fcc Ni, fcc Cu and hcp Zn.", "Our list of phases has no other structure of this formula, so none was compared."], "values": {"formation_energy_eV_per_atom": -0.094, "energy_above_hull_meV_per_atom": 69, "cohesive_energy_eV_per_atom": 2.27, "band_gap_eV": 0.0, "states_at_fermi_level_per_eV_per_atom": 0.22, "unenhanced_sommerfeld_coefficient_mJ_per_K2_per_mol_of_atoms": 0.52, "density_g_per_cm3": 8.23, "volume_Å3_per_atom": 12.98, "magnetic_order": "none", "dimensions_of_bonding": 3, "is_polar": false, "nearest_neighbours_Å": {"Cu–Zn": 2.5, "Ni–Zn": 2.5, "Zn–Zn": 2.6}, "neighbours": {"Ni": "10 Zn (8 at 2.50 and 2 at 2.94 Å) and 4 Cu at 2.94 Å", "Cu": "8 Zn at 2.50 Å [cube]", "Zn1": "12 Zn (4 at 2.60, 4 at 2.67 and 4 at 2.94 Å) and 1 Ni at 2.94 Å", "Zn2": "2 Ni at 2.50 Å, 2 Cu at 2.50 Å and 9 Zn at 2.60 to 2.94 Å"}, "lowest_mixture_of_other_formulas": [{"formula": "Ni2Zn11", "space_group": "I-43m", "share_of_atoms": 0.404, "formation_energy_eV_per_atom": -0.168, "structure_is_from": "the Materials Project"}, {"formula": "Cu5Zn8", "space_group": "I-43m", "share_of_atoms": 0.325, "formation_energy_eV_per_atom": -0.126, "structure_is_from": "the Materials Project"}, {"formula": "Ni16Zn53", "space_group": "Cmce", "share_of_atoms": 0.271, "formation_energy_eV_per_atom": -0.201, "structure_is_from": "the Materials Project"}], "energy_above_that_mixture_meV_per_atom": 69}, "structure": {"cell": {"a": 4.16, "c": 12.006}, "sites": [["Ni", "2a", 0, 0, 0], ["Cu", "2b", 0, 0, 0.5], ["Zn", "4e", 0, 0, 0.2448], ["Zn", "8g", 0, 0.5, 0.1153]], "relaxed_in": "r²SCAN", "before_relaxation": {"source": "a calculated one from the Alexandria database", "space_group": "I4/mmm", "cell": {"a": 4.216, "c": 12.296}, "sites": [["Ni", "2a", 0, 0, 0], ["Cu", "2b", 0, 0, 0.5], ["Zn", "4e", 0, 0, 0.2443], ["Zn", "8g", 0, 0.5, 0.1146]]}}, "notes_on_the_results": {"notes": ["DFT reaches this structure both by itself and after a learned potential has taken the relaxation's first steps. No distortion of lower symmetry was looked for, except any that an order of spins or orbitals brings, so the crystal may be unstable against one.", "No lower state came from starting with parallel or opposed spins."]}, "run_times": {"relaxation_and_ground_state": ["The learned potential PET-OMat, first guess at the structure, which DFT may not use (8 atoms): 12 s on 4 vCPUs (Intel Xeon).", "r²SCAN single point, 9 runs: from 8 s (8 atoms, 100 k-points, spin-polarised) to 28 s (16 atoms, 144 k-points, spin-polarised, light settings) on 4 vCPUs, summing to 2.1 min.", "r²SCAN single point (16 atoms, 144 k-points, spin-polarised, light settings): 10 s on 16 vCPUs (AMD EPYC).", "r²SCAN relaxation, 4 runs (8 atoms): from 14 s (147 k-points, 9 steps) to 36 s (400 k-points, 10 steps) on 4 vCPUs, summing to 90 s.", "r²SCAN single point with band energies (8 atoms, 512 k-points, bands at 184 k-points): 34 s on 4 vCPUs (AMD EPYC).", "Together these used 20 vCPU-minutes."]}}